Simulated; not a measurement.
{"formula": "Li2HfN2", "space_group": "P-3m1", "property": "relaxed structure and formation energy", "method": {"name": "r²SCAN", "program": "dft", "known_error": "On compounds other than oxides and halides in our tests, it missed measured formation enthalpies by 0.06 eV per atom and volumes by 1.6% on average. Its competing phases and elements may have used any of our builds. Put on one zero, their energies agreed within 0.13 meV per atom in nine of ten, but about one magnetic run in fifty ended in another state."}, "notes": ["A learned potential took the relaxation's first steps, and DFT finished it. No distortion of lower symmetry was looked for, except any that an order of spins or orbitals brings, so the crystal may be unstable against one.", "The values with spin–orbit coupling rest on a further run, with no atom moved. All the others leave it out.", "The hull is built from a list of measured and predicted phases of these elements, in the same method. Most of those were relaxed by a learned potential and then loosely by DFT, which in a few left the potential's cell as it was.", "In our tests the cohesive energies of 22 transition metals missed by 0.4 eV per atom on average, and a compound carries its elements' errors in proportion.", "The formation energy is relative to bcc Li, hcp Hf and N₂ molecules.", "Our list of phases has no other structure of this formula, so none was compared.", "The relaxed crystal is itself among the listed phases, one from the Materials Project.", "The gap in r²SCAN is typically 20 to 30% too narrow, by our tests."], "values": {"formation_energy_eV_per_atom": -1.357, "energy_above_hull_meV_per_atom": 0, "cohesive_energy_eV_per_atom": 5.18, "band_gap_eV": 2.27, "gap_is_direct": false, "least_direct_gap_eV": 3.12, "density_g_per_cm3": 7.41, "volume_Å3_per_atom": 9.88, "magnetic_order": "none", "formation_energy_with_spin_orbit_eV_per_atom": -1.356, "band_gap_with_spin_orbit_eV": 2.23, "least_direct_gap_with_spin_orbit_eV": 3.05, "dimensions_of_bonding": 3, "is_polar": false, "nearest_neighbours_Å": {"Li–N": 2.07, "Hf–N": 2.23}, "neighbours": {"Li": "4 N (3 at 2.07 and 1 at 2.14 Å) [LiN₄ tetrahedron, angles 103 to 115°]", "Hf": "6 N at 2.23 Å, 6 Li at 2.80 Å and 6 Hf at 3.24 Å [HfN₆ octahedron, angles 86 to 94°]", "N": "4 Li (3 at 2.07 and 1 at 2.14 Å) and 3 Hf at 2.23 Å"}, "shortest_distances_of_other_pairs_Å": {"Li–Li": 2.26}, "lowest_mixture_of_other_formulas": [{"formula": "LiHf2N3", "space_group": "Immm", "share_of_atoms": 0.6, "formation_energy_eV_per_atom": -1.78, "structure_is_by_analogy": true}, {"formula": "Li3N", "space_group": "P6/mmm", "share_of_atoms": 0.4, "formation_energy_eV_per_atom": -0.446, "structure_is_from": "the Materials Project"}], "energy_above_that_mixture_meV_per_atom": -111}, "structure": {"cell": {"a": 3.244, "c": 5.423}, "sites": [["Li", "2d", "1/3", "2/3", 0.3835], ["Hf", "1a", 0, 0, 0], ["N", "2d", "1/3", "2/3", 0.7784]], "relaxed_in": "r²SCAN", "before_relaxation": {"source": "a calculated one from the Materials Project", "space_group": "P-3m1", "cell": {"a": 3.237, "c": 5.424}, "sites": [["Li", "2d", "1/3", "2/3", 0.3828], ["Hf", "1a", 0, 0, 0], ["N", "2d", "1/3", "2/3", 0.7794]]}}, "notes_on_the_results": {"notes": ["Through its 4 N, Li shares edges with 3 Li and 3 Hf, and corners with 6 Li (Li–N–Li 103°) and 6 Hf. Through its 6 N, Hf shares edges with 6 Li and 6 Hf, and corners with 12 Li.", "No moments survive from a start with parallel spins.", "The band gap is indirect, from Γ to L. The least direct gap lies at L."]}, "run_times": {"relaxation_and_ground_state": ["r²SCAN single point, 3 runs (5 atoms): from 4 s (144 k-points) to 9 s (972 k-points) on 4 vCPUs, summing to 18 s.", "r²SCAN relaxation (5 atoms, 240 k-points, 6 steps): 7 s on 4 vCPUs (AMD EPYC).", "r²SCAN single point with band energies, 3 runs (5 atoms, 240 k-points): from 3 s (bands at 27 k-points) to 6 s (bands at 174 k-points) on 4 vCPUs (AMD EPYC), summing to 12 s.", "r²SCAN+SOC single point with band energies (5 atoms, 144 k-points, bands at 9 k-points): 6 s on 4 vCPUs (Intel Xeon Platinum 8375C).", "Together these used 2.9 vCPU-minutes."]}}